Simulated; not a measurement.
{"formula": "HfRhCuZn", "space_group": "I-4m2", "property": "Bader charges", "method": {"name": "r²SCAN, with Bader's analysis of the density", "program": "our DFT code", "known_error": "In our tests on over 100 crystals, our DFT code's and VASP's mean charges of an element differed by 0.01 e in the median, and by about 0.3 e at most, in perchlorates, where our DFT code's match a calculation with all the electrons."}, "notes": ["A Bader charge is not an oxidation state: in a salt it's usually smaller, and in an alloy it also counts how the atoms share the space.", "Our own script averages the atoms' charges, and gives any maximum of the density on a bond between two like atoms of a non-metal or metalloid to those atoms.", "Electrons between the atoms, as in an electride, count as an atom's unless the density has a maximum there.", "The values leave out spin–orbit coupling."], "structure": {"cell": {"a": 3.971, "c": 7.522}, "sites": [["Hf", "2a", 0, 0, 0], ["Rh", "2c", 0, 0.5, 0.25], ["Cu", "2d", 0, 0.5, 0.75], ["Zn", "2b", 0, 0, 0.5]], "relaxed_in": "r²SCAN", "starting_structure": "a calculated one from the Alexandria database"}, "values": {"mean_charges_e": {"Hf": 1.6, "Rh": -1.17, "Cu": -0.39, "Zn": -0.05}, "mean_basin_volumes_Å3": {"Hf": 13.0, "Rh": 19.3, "Cu": 13.8, "Zn": 13.2}}, "ground_state": {"method": "r²SCAN", "program": "our DFT code", "energy_above_hull_meV_per_atom": 102, "magnetic_order": "none"}, "run_times": {"this_property": ["Our DFT code, r²SCAN single point with Bader charges (4 atoms, 3,456 k-points): 46 s on 4 vCPUs (Intel Xeon)."]}}